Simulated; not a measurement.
{"formula": "Ta2PtSe7", "space_group": "C2/m", "property": "orbital make-up of the electronic states", "method": {"name": "r²SCAN+rVV10, with Löwdin's projections of the states", "program": "our DFT code", "known_error": "In our tests on 61 crystals, our DFT code and VASP agreed within 0.05 eV on a centre and 1 point on a share nine times in ten, but another choice of orbitals often changes a share by 10 to 60% of itself, and typically moves a centre by 0.1 eV, or by 0.3 for an early metal's d and 0.7 for a metal's p."}, "notes": ["Our DFT code projects the states on free atoms' orbitals, made orthogonal by Löwdin's method, and our own script averages over energy, so counts and shares are approximate.", "A shell's centre is the mean energy of the middle 80% of its filled states, over all its element's atoms, and its marks are the means around their 10% and 90% points. Its count includes its share of the bonds, so a formally empty shell has one too.", "Energies are from the Fermi level, and states are counted down to −12 eV, or −17 for Ta 5d and Se 4p. A shell may have gaps between its marks, so its centre is a mean and needn't be a level. Weight in a distant band can pull a mark far out, and the centre too.", "Densities of states are of both spins, and are converged to about 5%, except beside narrow peaks and in dips. Those at the Fermi level are averaged over about 0.1 eV, so beside a steep edge they take in its tail.", "The rest of the states lies in shells that aren't named, such as most elements' outer s, or in no orbital, as between the atoms. Most metals' empty p shells aren't projected on, so their neighbours' counts and shares take in part of that weight.", "These states are calculated without spin–orbit coupling, which would split Pt 5d, Se 4p and Ta 5d."], "values": {"filled_shells": {"Pt 5d": {"electrons_per_atom": 8.5, "centre_eV": -4.34, "lower_mark_eV": -6.2, "upper_mark_eV": -1.9}, "Ta 5d": {"electrons_per_atom": 3.8, "centre_eV": null, "lower_mark_eV": null, "upper_mark_eV": -1.3}, "Se 4p": {"electrons_per_atom": 4.3, "centre_eV": -3.47, "lower_mark_eV": -6.1, "upper_mark_eV": -1.2}}, "states_at_the_fermi_level_per_eV_per_atom": 0.1, "mean_states_per_eV_per_atom_in_ranges_from_the_fermi_level": {"−1.5 to 0 eV": 0.42, "−0.3 to 0 eV": 0.1, "0 to 0.3 eV": 0.089, "0 to 1.5 eV": 0.37}, "shares_at_the_fermi_level_percent": {"Ta 5d": 48, "Se 4p": 42, "Pt 5d": 4, "the rest": 7}, "states_at_the_fermi_level_per_eV_per_atom_of_its_element": {"Pt 5d": 0.043, "Ta 5d": 0.25, "Se 4p": 0.062}}, "structure": {"cell": {"a": 14.217, "b": 3.547, "c": 18.822, "beta": 109.31}, "sites": [["Pt", "4i", 0.1899, 0, 0.2093], ["Ta", "4i", 0.2688, 0, 0.908], ["Ta", "4i", 0.3478, 0, 0.6016], ["Se", "4i", 0.0272, 0, 0.4187], ["Se", "4i", 0.0694, 0, 0.2934], ["Se", "4i", 0.1421, 0, 0.9891], ["Se", "4i", 0.2336, 0, 0.6955], ["Se", "4i", 0.2982, 0, 0.4475], ["Se", "4i", 0.3499, 0, 0.1706], ["Se", "4i", 0.4218, 0, 0.8717]], "relaxed_in": "r²SCAN+rVV10", "starting_structure": "a calculated one from the Materials Project"}, "ground_state": {"method": "r²SCAN+rVV10", "program": "our DFT code", "energy_above_hull_meV_per_atom": 4, "magnetic_order": "none"}, "notes_on_the_results": {"notes": ["Part of Ta 5d lies far down, among the s bands, which pull its lower mark down to −9.9 eV, and can pull its centre too, which comes out at −3.66 eV, so neither is given as a value.", "Within 1.5 eV of the Fermi level the density of states, per eV and atom and averaged over about 0.1 eV, is highest (0.89) at the upper end of that range. Within 1.5 eV of the Fermi level it is lowest (0.079) at +0.20 eV."]}, "run_times": {"this_property": ["Our DFT code, r²SCAN+rVV10 single point with density of states (20 atoms, 10×10×10 k-mesh, 19×19×19 k-mesh for the density of states): 24 min on 16 vCPUs (Intel Xeon)."]}}